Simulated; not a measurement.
{"formula": "Tl3Cd2PaSe6", "space_group": "C2/m", "property": "electric field gradients and quadrupole couplings", "method": {"name": "r²SCAN+rVV10", "program": "dft", "known_error": "In our tests on 74 crystals, 83 quadrupole couplings of various elements lay typically 10% from the measured ones, and within 25% four times in five, though small ones can be far off."}, "notes": ["The gradients are for atoms at rest. Vzz is the tensor's principal value of largest size. A site's number counts its element's sites in the structure's order. The gradients are calculated with harder PAW data than usual, which can change the gradients at elements other than Pa by about a tenth.", "Spin–orbit coupling is left out, which can move the gradients at and beside Tl and Pa. In our tests it moved some heavy elements' by next to nothing, and Bi's in Bi₂Se₃ by over half.", "The remaining notes are on the crystal's structure and ground state.", "Few compounds of Pa have been made, so a missing competing phase is likelier than usual.", "The gap in r²SCAN+rVV10 is typically 20 to 30% too narrow, by our tests.", "With spin–orbit coupling a gap in r²SCAN+rVV10 is usually too narrow, so it needn't be nearer the real one than the gap without."], "structure": {"cell": {"a": 6.98, "b": 12.127, "c": 8.098, "beta": 106.48}, "sites": [["Tl", "2a", 0, 0, 0], ["Tl", "4g", 0, 0.3318, 0], ["Cd", "4h", 0, 0.1662, 0.5], ["Pa", "2d", 0, 0.5, 0.5], ["Se", "4i", 0.2448, 0, 0.7105], ["Se", "8j", 0.2326, 0.3372, 0.706]], "relaxed_in": "r²SCAN+rVV10", "starting_structure": "a calculated one from the Alexandria database"}, "values": {"sites": {"Tl1": {"Vzz_1e21_V_per_m2": -7.43, "asymmetry": 0.73}, "Tl2": {"Vzz_1e21_V_per_m2": -6.92, "asymmetry": 0.28}, "Cd": {"Vzz_1e21_V_per_m2": -1.14, "asymmetry": 0.12}, "Pa": {"Vzz_1e21_V_per_m2": -6.71, "asymmetry": 0.27, "Vzz_axis": "at 54° to its shortest bond (to Se)"}, "Se1": {"Vzz_1e21_V_per_m2": -9.04, "asymmetry": 0.47}, "Se2": {"Vzz_1e21_V_per_m2": -9.3, "asymmetry": 0.37}}}, "ground_state": {"method": "r²SCAN+rVV10", "program": "dft", "energy_above_hull_meV_per_atom": 0, "magnetic_order": "none"}, "run_times": {"this_property": ["r²SCAN+rVV10 single point with electric field gradients (12 atoms, 108 k-points, 800 eV cutoff): 42 s on 16 vCPUs (Intel Xeon)."]}}